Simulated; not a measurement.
{"material": "amorphous Ta₃₈Al₃₆Ti₂₆ oxide", "nominal_atomic_percent": {"Al": 11.96, "O": 66.78, "Ta": 12.62, "Ti": 8.64}, "how_its_cells_were_made": "The learned potential PET-MAD-S 1.6 cooled 6 melts of about 98 atoms (starting temperature 3800 to 4400 K) at 83 to 96 K/ps, with its pressure corrected to DFT's, to 45% of their starting temperature, and then to 300 K in a few ps. VASP, in r²SCAN+rVV10 without spin, then relaxed each glass's atoms and volume at 0 K. Springs kept the hot anions from pairing. So fast a quench leaves more disorder than a real glass has, and the composition may really crystallise or unmix.", "cell": "Number 4 of 6. One cell's values scatter about the glass's.", "atoms_in_the_cell": {"Al": 12, "O": 64, "Ta": 12, "Ti": 8}, "structure": {"method": "A learned potential's quench, last relaxed in r²SCAN+rVV10 by our DFT code.", "cubic_cell_side_angstrom": 10.701, "positions_angstrom": {"Al": [[0.5, 10.07, 2.84], [6.96, 2.91, 8.25], [9.51, 2.33, 10.09], [10.0, 4.44, 2.14], [6.69, 4.35, 1.88], [7.67, 0.09, 9.32], [8.68, 4.75, 10.1], [4.83, 1.34, 9.89], [9.71, 7.48, 8.28], [8.03, 7.81, 10.51], [5.62, 5.17, 10.17], [2.5, 6.19, 10.37]], "O": [[1.57, 8.65, 3.07], [8.51, 3.38, 8.96], [2.63, 4.29, 2.55], [2.2, 4.31, 8.0], [6.41, 6.8, 9.85], [6.43, 2.85, 2.82], [8.33, 4.69, 2.79], [3.98, 8.44, 5.7], [3.79, 1.87, 3.04], [1.01, 10.52, 9.11], [7.04, 10.47, 2.5], [7.1, 2.33, 6.55], [5.31, 1.11, 0.84], [5.48, 6.27, 7.14], [9.31, 6.65, 4.4], [4.27, 8.25, 8.45], [3.08, 6.67, 1.26], [0.28, 3.38, 3.14], [8.73, 0.86, 10.4], [7.87, 10.06, 5.0], [4.04, 5.26, 4.5], [3.93, 7.38, 3.37], [10.61, 8.81, 7.27], [3.82, 2.73, 9.76], [5.84, 4.2, 8.65], [6.37, 1.39, 9.01], [8.09, 7.42, 7.54], [4.03, 10.61, 9.26], [1.89, 7.79, 9.85], [7.18, 4.6, 0.25], [1.56, 4.74, 10.46], [7.15, 9.12, 9.58], [4.34, 10.07, 3.03], [2.38, 10.34, 6.59], [4.78, 0.58, 6.55], [3.98, 5.67, 9.48], [0.09, 6.07, 2.22], [0.31, 2.34, 9.28], [4.3, 3.38, 6.63], [4.77, 8.66, 0.76], [2.46, 9.59, 0.75], [8.11, 8.04, 1.58], [6.07, 9.3, 7.03], [10.65, 10.09, 1.21], [8.92, 2.31, 4.41], [9.0, 6.39, 9.8], [1.41, 6.48, 4.92], [4.94, 4.6, 1.07], [0.89, 0.96, 3.4], [7.11, 4.71, 5.25], [10.62, 0.97, 6.15], [2.96, 6.18, 6.84], [1.86, 2.18, 0.82], [9.66, 3.76, 0.54], [6.07, 5.69, 2.88], [8.2, 0.16, 7.62], [9.9, 9.05, 3.56], [0.09, 6.18, 7.75], [2.12, 2.44, 4.98], [6.91, 7.77, 4.12], [6.15, 1.26, 4.59], [9.73, 8.59, 9.79], [0.14, 3.93, 5.97], [2.32, 1.86, 7.86]], "Ta": [[0.67, 9.29, 10.42], [0.11, 2.38, 4.96], [1.96, 3.1, 9.62], [6.35, 7.64, 8.1], [0.22, 7.22, 3.64], [3.3, 1.84, 6.38], [2.08, 2.48, 2.59], [7.21, 2.91, 4.65], [7.94, 9.02, 3.21], [5.44, 0.91, 2.66], [4.05, 5.55, 2.53], [6.9, 0.19, 6.29]], "Ti": [[3.5, 8.73, 2.16], [0.67, 10.37, 7.28], [4.05, 9.53, 7.07], [3.36, 6.8, 5.15], [4.21, 4.96, 7.73], [1.2, 5.3, 6.79], [7.54, 6.01, 4.05], [3.72, 9.04, 10.09]]}}, "density": {"method": "The volume that VASP's r²SCAN+rVV10 gave after the learned potential's quench.", "known_error": "It was 4% from the measured density (root mean square) in 45 oxide glasses and dense films.", "g_per_cm3": 5.29}, "thermal_conductivity": {"method": "Calculated by the harmonic theory of Allen and Feldman, in r²SCAN+rVV10 without spin, by our plane-wave PAW DFT code. That relaxed the cell's atoms again at its volume, to 0.003 eV/Å, and found its force constants by perturbation theory, at 500 eV and Γ. They were interpolated to 4×4×4 wavevectors, with the long-ranged forces of the Born charges. A mode's diffusivity sums its couplings to the others by the heat flux, and we gave that sum's delta function a Gaussian's standard deviation of 1.3 meV, which is four spacings of the lower half of the modes. The modes have Bose–Einstein statistics, and the structure is frozen at every temperature. Anharmonicity, the long free paths of sound waves, any electrons' heat and a film's interfaces are left out.", "known_error": "It usually reads low, and it failed its check on films. For about 55 bulk oxide glasses at room temperature, it gave a median 0.8 of the measured value, and 0.65 to 1.1 for eight in ten. About a quarter of those were measured as diffusivities, which we multiplied by our own heat capacities. For 19 oxide and nitride films the median was 0.8 too, but that range was 0.5 to 1.6, and it predicted the changes between one laboratory's films no better than assuming none. In–Zn and In–Ga–Zn oxides read 0.45 to 0.75, and no oxide of Hf or Zr could be checked. Other temperatures are nearly unchecked, and the cold values can be much lower still, as Si₃N₄'s was at 100 K.", "at_300_k_w_per_m_k": 0.799, "along_x_y_and_z_at_300_k_w_per_m_k": [0.795, 0.895, 0.708], "by_temperature_w_per_m_k": {"100 K": 0.37, "150 K": 0.527, "200 K": 0.645, "250 K": 0.733, "300 K": 0.799, "400 K": 0.888, "500 K": 0.94, "600 K": 0.973}}, "dielectric_response": {"method": "Perturbation theory in r²SCAN+rVV10 by our DFT code, on a shifted 2×2×2 mesh, with the ions' part from the harmonic modes at Γ. One soft mode can dominate that part in a cell.", "known_error": "These weren't themselves checked against measurements. In 356 oxide cells both constants were a median 2% above those of a method in VASP, whose static constant erred by about 25% against measured oxides. That one was 1.6 to 1.8 times too high for five of nine films with much La or Zr, and only 0.4 to 0.6 of the four highest measured constants, those of Nb₂O₅, SrTa₂O₆, LaLuO₃ and a bismuth borate.", "electronic_dielectric_constant": 3.86, "static_dielectric_constant": 13.1, "mean_born_charges_e": {"Al": 3.06, "O": -2.22, "Ta": 5.66, "Ti": 4.69}}, "run_times": ["r²SCAN+rVV10 relaxation, perturbation theory with a field and Allen–Feldman sums in our DFT code (96 atoms): 673 s on 16 vCPUs (AMD EPYC)."]}